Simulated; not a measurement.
{"formula": "Pd5InAs", "space_group": "P4/mmm", "property": "Seebeck coefficient against doping and temperature", "of": {"carriers": "electrons"}, "method": {"name": "Boltzmann equation at a constant relaxation time, on HSE06's bands with spin–orbit coupling, as our own script fitted them to its levels and r²SCAN's", "program": "The DFT code and BoltzTraP2 26.3.1", "known_error": "In our tests on five undoped semimetals at 300 K, it had the wrong sign in two, and missed the measured coefficients by 8 to 79 μV/K, while it gave another, Fe₂VAl, a false gap of about 1 eV. In later tests with the DFT code on ScAs and WSi₂, whose bands overlap by over 1 eV, it had the right signs, and missed their small coefficients by up to 7 μV/K. Our only test on a doped crystal whose bands overlap by over 0.1 eV in r²SCAN was Cu₃SbSe₄, which is really a semiconductor, and there it missed measured coefficients by up to 370 μV/K."}, "notes": ["Each mass is that of one parabolic band with as many electrons and the same conductivity or Seebeck coefficient. Those are of the electrons alone, and count the undoped crystal's own among them.", "The values without an axis are for grains of all orientations side by side.", "While one sign of carrier conducts, the coefficient depends on how the relaxation time changes with energy, and not on its length. The second set of values has scattering in proportion to the density of states, which in doped crystals missed measurements by more, nearly always falling short, and sometimes had the wrong sign. Among undoped semimetals it had the measured sign in CoSi, NbP, NbAs, TaAs and ScAs, but on r²SCAN's bands not in Fe₂VAl.", "Doping only moves the Fermi level in the static crystal's bands, which is crude at 10²¹ per cm³. Phonon drag and polarons are left out, and whether the crystal can be so doped or so heated isn't calculated."], "caution": "Some of these results are doubtful; see the notes after them.", "values": {"seebeck_coefficient_microvolt_per_K": null}, "structure": {"cell": {"a": 4.01, "c": 7.035}, "sites": [["Pd", "1a", 0, 0, 0], ["Pd", "4i", 0, 0.5, 0.2881], ["In", "1c", 0.5, 0.5, 0], ["As", "1b", 0, 0, 0.5]], "relaxed_in": "r²SCAN", "starting_structure": "a calculated one from the Materials Project"}, "ground_state": {"method": "r²SCAN", "program": "dft", "energy_above_hull_meV_per_atom": 0, "magnetic_order": "none"}, "notes_on_the_results": {"notes": ["The interpolation misses further points by about 20 meV, which is more than our check allows. So the figures are only a guide, and aren't counted as this crystal's values.", "The bands are r²SCAN's, corrected by a fit to HSE06's own levels at 67 k-points. Near the edges the fit misses a point that is left out of it by about 23 meV, on average.", "The bands have an overlap of 2.22 eV, against an overlap of 1.88 eV in r²SCAN with spin–orbit coupling. A narrow gap or an overlap can change much with the method, and these results with it. HSE06 was made self-consistent on a thin k-mesh, which can widen a narrow gap by about 0.05 eV.", "Within 0.3 eV of their bottom, the conduction bands have minima at a point near k = (0.45, 0.45, 0) (4 valleys). Here k is in the reciprocal axes of the conventional cell. Valleys with a barrier of under 15 meV between them count as one.", "BoltzTraP2 interpolated the bands from 815 k-points that symmetry leaves distinct, and misses further points in and around the overlap by about 20 meV.", "If the real crystal has a gap, even HSE06 may leave it too narrow or closed, since the structure was relaxed without one, which can move the bonds that set it.", "The undoped crystal's own electrons and holes change the coefficient by 10 μV/K or more up to 10²¹ per cm³ at 300 K, up to 10²¹ at 600 K and up to 10²¹ at 900 K, and the second set's often at heavier doping and lower temperature too. Those values hang on the overlap, and on giving electrons and holes the same relaxation time.", "The undoped values hang on the overlap, and the coefficient above all on the assumption that electrons and holes have the same relaxation time. At 300 and 600 K the two sets disagree even in its sign, so the bands alone don't settle it.", "The highest power factor is sought among the dopings of 10¹⁷ to 10²¹ per cm³ that give the coefficient the carriers' own sign, and leave the Fermi level within 0.5 eV of the overlap. At 600 and 900 K it is still rising at one of those limits. At 300, 600 and 900 K its coefficient is under 100 μV/K in size, so the carriers' own conduction of heat would leave a poor thermoelectric."]}, "run_times": {"this_property": ["r²SCAN+SOC single point with band energies, 14 runs (7 atoms, 432 k-points): from 11 s (bands at 4 k-points) to 25 s (bands at 91 k-points) on 16 vCPUs (AMD EPYC), summing to 4.6 min.", "Gaussian-process model of a hybrid's correction to the bands, 5 runs: 1 to 2 s each on 4 vCPUs (AMD EPYC), summing to 9 s.", "HSE06+SOC single point with band energies, 4 runs (7 atoms, 32 k-points, light settings): from 4.3 min (bands at 13 k-points) to 4.7 min (bands at 18 k-points) on 16 vCPUs (AMD EPYC), summing to 18 min.", "BoltzTraP2, band interpolation and Boltzmann transport (7 atoms, 16 bands, 815 irreducible k-points): 39 s on 4 vCPUs (AMD EPYC).", "BoltzTraP2, band interpolation and search for valleys (7 atoms, 16 bands, 815 irreducible k-points): 28 s on 4 vCPUs (AMD EPYC).", "Together these used 6.1 vCPU-hours."]}}